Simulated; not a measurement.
{"what": "Modifying a surface, as before an etch: added HCl, on bare Ge(100), with buckled dimers (p(2×2))", "coverage": "6 HCl molecules in the cell, which is 4.7 per nm², or 3/4 for each (1×1) cell of the unreconstructed face", "series": "The coverage changes, through 1, 2, 4, 6 and 8 in the cell.", "method": "Plane-wave PAW DFT in our DFT code, with a smooth cutoff centred on 570 eV, a Γ-centred 3×3 mesh, a dipole correction, and Gaussian smearing of 0.02 eV, extrapolated to zero. Slabs and gases were relaxed in r²SCAN+rVV10. RPBE, rev-vdW-DF2 and HSE06 are single points on the r²SCAN+rVV10 structures and lattice, and of those only rev-vdW-DF2 has dispersion. The cell keeps the untreated lattice, so a modified layer can be strained. Energies have no zero-point, thermal or spin–orbit terms, and none is a barrier. Each slab's energy had a search for lower electronic states, spin-polarised ones included (a lighter one in HSE06). Each gas is the lowest of a few shapes, in each functional's own lowest spin, which needn't be the measured ground state.", "starting_surface": "Ge₅₆H₁₆, over 128.0 Å². The slab was cut from the bulk crystal, with 7 atomic layers and an H-capped back. The lowest 2 layers and their H are held. The p(2×2) buckling stands in for the real face's closely related c(4×2).", "search": "Basin hopping with short anneals, on the learned potentials PET-MAD-XS and PET-MAD-S (1.6), which have no spin, tried 10,996 structures, with the added atoms on the surface, in its bonds and beneath it. From the lowest, 400 more were tried on another learned potential. The lowest structures on like materials, at a neighbouring coverage (after a further search) and with other added elements were also tried here, first on a learned potential. The surface's own atoms could move, but none was added or lost. A structure didn't count if a molecule had come off (but for a hydride that hydrogen bonds hold), if two like added atoms had bonded, if one lay among the held atoms, or if it stood over 6 Å above the starting top. DFT calculated 20 of them and relaxed 19, with PET-MAD-S choosing the optimiser's steps. The lowest in this cell needn't be the real surface's form, nor one that it can reach.", "known_errors": "This kind's check against measurements passed for structures, and missed for energies and levels. In r²SCAN+rVV10, 25 bond lengths of adatoms on metals, Si and Ge were off by a mean 1.3% (0.03 Å), and the commonest site was right in all 30 layers, though for I on Ni(100) the lowest structure was a rebuilt one, and not the measured overlayer. It overbound H, O, Cl and I on metals by a mean 12% of the bond to the free atom (0.41 eV in 14 cases, against a mark of 8%), and by 28% in the four with a halogen. On those 14, rev-vdW-DF2 erred by 12% and RPBE by 5%. They take the lowest calculated coverage, which can be below the measured one. In r²SCAN+rVV10, eight changes of a work function, ionisation energy or electron affinity were off by a mean 38% (0.51 eV, against a mark of 25%), and 11 of 12 measured signs were right. The largest error was 87% (2.6 eV), for O on diamond, where the search found a rebuilt layer that the real surface needn't have. No binding energy was checked on a semiconductor. Against nine measured enthalpies of reactions among main-group gases, the bare electronic energies were off by a mean 2% (0.16 eV) in r²SCAN+rVV10, 8% in RPBE, 5% in rev-vdW-DF2 and 2% in HSE06. Against four of tungsten's fluorides, which also lack spin–orbit coupling, r²SCAN+rVV10 overbound by a mean 7% (0.9 eV). Removal energies haven't been checked against measurements, and aren't etch rates. They can jump by several eV between coverages, with how well the hole heals. Of about 1,600 whose remaining atoms another calculation also reached, a fifth were over 10% lower with the rest in its lowest known form. RPBE's removal energies can be far below the others'. In one test each on Si, TiN and HfO₂, relaxing the slabs in RPBE at its own volume raised them by 1, 5 and 19% (up to 0.65 eV), which closed under a fifth of that difference. A second search, twice as hard and from another seed, ended over 0.05 eV a cell above or below the first in 3 of 78 plain overlayers, and in 33 of 76 rebuilt layers. Those 33 differed by a median 3% of the mean reaction energy (0.04 eV), and four by over 10%. On the same structures and one k-point, VASP differed from our DFT code by a mean 0.7% in both 173 reaction energies (0.01 eV) and 100 removal energies (0.03 eV). Lower structures can still have been missed. A rebuilt layer's shift of levels depends on the structure that its search ended in, which all the methods share. In 76 such layers a second search moved it by a mean 22% (0.24 eV) in r²SCAN+rVV10, and by up to 2 eV, with a change of sign. It moved 78 plain overlayers' shifts by a mean 4%, and seven of those by 0.05 to 0.5 eV.", "lowest_structure_in_r²SCAN+rVV10": "Back bonds broken in the cell: 2. Added atoms that lie beneath a neighbour: 0. Atoms other than H, N, O, S and halogens that lie over 1.2 Å from the starting places that they best match: 2 Ge (up to 1.6 Å). Still whole: 0 of the 6 HCl.", "reaction_energies_eV (negative is downhill)": [{"reaction": "HCl(g) → HCl(surface, split or whole)", "mean_from_the_starting_surface": {"r²SCAN+rVV10": -1.5, "RPBE": -0.81, "rev-vdW-DF2": -1.2, "HSE06": -1.24}, "methods_on_its_sign": "they agree", "mean_from_4_to_6_in_the_cell": {"r²SCAN+rVV10": -0.5, "RPBE": 0.17, "rev-vdW-DF2": -0.4, "HSE06": -0.13}}], "taking_off_an_atom": {"about": "The energy to take one atom of the surface into the gas, alone or with ligands from within 5 Å. PET-MAD-S ranked up to 12 unlike atoms that have enough within that reach, mostly with only their own and the nearest others, and DFT relaxed what the easiest of those left behind. That had no further search, so each value is an upper bound on its reaction's energy in this cell. A lone atom was taken from a modified site. Bonds and moves are net changes, since a like atom can drop into the hole. Only these products were tried.", "from_this_surface": [{"leaves_as": "GeCl₂(g)", "its_unpaired_electrons_in_r²SCAN+rVV10": 0, "energy_eV": {"r²SCAN+rVV10": 2.49, "RPBE": 0.59, "rev-vdW-DF2": 1.72, "HSE06": 1.88}, "methods_on_the_sign": "they agree", "bonds_cut": {"Ge–Ge": 2}, "its_ligands": "It had 2 of its 2 ligands already.", "atoms_tried": 12, "largest_move_of_the_rest_Å": 1.68}, {"leaves_as": "GeCl₄(g)", "its_unpaired_electrons_in_r²SCAN+rVV10": 0, "energy_eV": {"r²SCAN+rVV10": 3.64, "RPBE": 1.84, "rev-vdW-DF2": 3.04, "HSE06": 2.9}, "methods_on_the_sign": "they agree", "bonds_cut": {"Ge–Cl": 4, "Ge–Ge": 2, "Ge–H": 2}, "net_bonds_gained_by_the_rest": {"Ge–H": 3}, "its_ligands": "It had none of its 4 ligands, and took 4 from other atoms.", "atoms_tried": 4, "largest_move_of_the_rest_Å": 2.56}], "from_the_starting_surface": [{"leaves_as": "Ge(g)", "its_unpaired_electrons_in_r²SCAN+rVV10": 2, "energy_eV": {"r²SCAN+rVV10": 5.17, "RPBE": 4.04, "rev-vdW-DF2": 4.58, "HSE06": 4.93}, "methods_on_the_sign": "they agree", "bonds_cut": {"Ge–Ge": 3}, "atoms_tried": 4, "largest_move_of_the_rest_Å": 0.74}]}, "the_modified_layer": {"about": "All in r²SCAN+rVV10, as means over each group. For the surface's own atoms, two numbers are the values before and after the modification. Bonds are judged by distance. A back bond joins two of the starting surface's atoms, other than H and terminal groups, and counts as broken once it's 25% longer or another atom has gone into it. ICOHP (more negative for a stronger covalent bond, and not a bond energy) and the bond order ICOBI come from our DFT code's own, still provisional projection, and compare only between bonds of the same elements. Bader's charges are left out where their basins are in doubt. Löwdin's depend on the projection, and show only trends.", "added_atoms": [{"atoms": "6 Cl, bonded to 1 Ge", "height_over_those_Å": 1.82, "Bader_charge_e": -0.54, "Löwdin_charge_e": -0.23, "Cl–Ge": {"length_Å": 2.17, "ICOHP_eV": -6.26, "ICOBI": 0.87}}, {"atoms": "6 H, bonded to 1 Ge", "height_over_those_Å": 0.79, "Bader_charge_e": -0.28, "Löwdin_charge_e": -0.01, "H–Ge": {"length_Å": 1.528, "ICOHP_eV": -6.05, "ICOBI": 0.92}}], "lowest_and_highest_added_atom_over_the_starting_top_Å": [-0.56, 1.65], "mean_distance_to_the_nearest_like_added_atom_Å": {"Cl": 3.82, "H": 3.13}, "the_surface's_atoms": [{"atoms": "3 Ge, bonded to 1 Cl of the added atoms", "rise_Å": -0.17, "Bader_charge_e": [0.08, 0.49], "change_of_Löwdin_charge_e": 0.3, "back_bonds_an_atom": {"before": 3.0, "kept": 3.0}, "kept_back_bonds": {"to": "Ge", "length_Å": [2.509, 2.471], "ICOHP_eV": [-4.77, -5.03], "ICOBI": [0.894, 0.838]}}, {"atoms": "1 Ge, bonded to 2 Cl of the added atoms", "rise_Å": -0.38, "Bader_charge_e": [0.1, 0.9], "change_of_Löwdin_charge_e": 0.65, "back_bonds_an_atom": {"before": 3.0, "kept": 2.0, "broken": 1.0}, "kept_back_bonds": {"to": "Ge", "length_Å": [2.527, 2.436], "ICOHP_eV": [-4.56, -5.29], "ICOBI": [0.847, 0.849]}}, {"atoms": "1 Ge, bonded to 1 Cl and 1 H of the added atoms", "rise_Å": -0.34, "Bader_charge_e": [0.1, 0.8], "change_of_Löwdin_charge_e": 0.49, "back_bonds_an_atom": {"before": 3.0, "kept": 2.0, "broken": 1.0}, "kept_back_bonds": {"to": "Ge", "length_Å": [2.529, 2.437], "ICOHP_eV": [-4.54, -5.29], "ICOBI": [0.846, 0.876]}}, {"atoms": "1 Ge, bonded to 1 H of the added atoms", "rise_Å": 0.46, "Bader_charge_e": [0.03, 0.39], "change_of_Löwdin_charge_e": -0.06, "back_bonds_an_atom": {"before": 3.0, "kept": 3.0}, "kept_back_bonds": {"to": "Ge", "length_Å": [2.47, 2.458], "ICOHP_eV": [-5.13, -5.14], "ICOBI": [0.932, 0.872]}}, {"atoms": "2 Ge, bonded to 2 H of the added atoms", "rise_Å": 0.54, "Bader_charge_e": [0.03, 0.69], "change_of_Löwdin_charge_e": 0.02, "back_bonds_an_atom": {"before": 3.0, "kept": 2.0, "broken": 1.0}, "kept_back_bonds": {"to": "Ge", "length_Å": [2.44, 2.429], "ICOHP_eV": [-5.38, -5.3], "ICOBI": [0.933, 0.914]}}], "broken_back_bonds_in_the_cell": 2}, "levels_eV": {"about": "The edges are the highest filled and lowest empty levels on the mesh, from the vacuum over the top face. The whole slab's are often states of its untreated back. They are a thin slab's, which may be surface states, and aren't the bulk's ionisation energy or electron affinity.", "edges": {"r²SCAN+rVV10": {"before": {"whole_slab": [-4.97, -4.65]}, "after": {"whole_slab": [-6.05, -4.59]}}, "HSE06": {"before": {"whole_slab": [-5.07, -4.41]}, "after": {"whole_slab": [-6.28, -4.43]}}}, "rise_of_the_vacuum_level_over_the_held_atoms'_potential": {"r²SCAN+rVV10": 0.99, "RPBE": 1.06, "rev-vdW-DF2": 1.06, "HSE06": 1.11}}, "other_structures": {"others_that_r²SCAN+rVV10_relaxed_to_within_0.01_to_0.2_eV_a_cell": 7, "some_with_other_sites_or_bonds (which needn't be the next lowest)": [{"r²SCAN+rVV10_energy_above_this_one_eV_a_cell": 0.43, "added_atoms": "4 Cl bonded to 1 Ge; 4 H bonded to 1 Ge; 2 Cl bonded to 1 H; 2 H bonded to 1 Cl. Broken bonds of the surface's own: 0."}]}, "structure": {"about": "Relaxed in r²SCAN+rVV10, in Cartesian Å, and without its 48 deepest atoms.", "cell": [[11.313, 0.0, 0.0], [0.0, 11.313, 0.0], [0.0, 0.0, 29.0]], "added": ["Cl 8.84 8.16 13.33", "Cl 5.61 0.10 13.32", "Cl 2.88 2.76 13.32", "Cl 2.73 8.47 13.26", "H 5.42 5.86 12.82", "H 0.35 10.98 12.80", "Cl 7.40 3.97 12.77", "Cl 9.69 1.53 12.56", "H 10.62 6.36 12.48", "H 1.10 4.64 12.11", "H 7.19 9.85 11.61", "H 4.16 7.10 11.11"], "others": ["Ge 0.11 5.60 11.44", "Ge 8.24 8.76 11.33", "Ge 5.25 6.04 11.33", "Ge 0.56 10.75 11.31", "Ge 8.49 2.83 11.29", "Ge 5.11 0.53 11.25", "Ge 3.34 2.32 11.24", "Ge 2.30 8.98 11.19", "Ge 7.06 7.05 10.06", "Ge 9.98 9.87 10.04", "Ge 4.28 4.23 10.03", "Ge 1.47 1.31 10.02", "Ge 9.97 4.28 10.01", "Ge 4.20 9.94 9.98", "Ge 7.01 1.42 9.98", "Ge 1.37 7.07 9.97", "Ge 0.03 2.79 8.65", "Ge 8.52 11.30 8.65", "Ge 5.68 8.49 8.63", "Ge 8.48 5.66 8.62", "Ge 2.82 5.63 8.62", "Ge 5.69 2.89 8.53", "Ge 11.26 8.43 8.53", "Ge 2.84 11.31 8.48"]}, "run_times": ["r²SCAN+rVV10 relaxation of the starting surface in our DFT code, with other functionals' single points (72 atoms): 644 s on 16 vCPUs (AMD EPYC).", "r²SCAN+rVV10 relaxations of a gas in our DFT code, with other functionals' single points, 4 runs (1 to 5 atoms): 81 to 365 s each on 8 vCPUs (AMD EPYC).", "r²SCAN+rVV10 relaxations with the treatment undone, in our DFT code (72 atoms): 435 s on 16 vCPUs (Intel Xeon 6975P-C).", "r²SCAN+rVV10 relaxations of the surfaces that products leave behind, in our DFT code, with other functionals' single points, 2 runs (71 to 79 atoms): 1,970 to 2,861 s each on 16 vCPUs (AMD EPYC).", "HSE06 single points in our DFT code, from r²SCAN+rVV10's states, 2 runs (71 to 84 atoms): 121 to 132 s each on one H200.", "basin hopping on the learned potentials PET-MAD-XS and PET-MAD-S (1.6), 3 runs (84 atoms): 1,200 to 2,172 s each on 16 vCPUs (AMD EPYC).", "random changes to structures, with no calculation, 2 runs: 5 to 6 s each on 4 vCPUs (AMD EPYC).", "relaxations with a learned potential, and not DFT, 5 runs (84 atoms): 1 to 19 s each on one shared H100.", "r²SCAN+rVV10 relaxations of a coverage's candidates in our DFT code, with other functionals' single points (84 atoms): 1,999 s on 16 vCPUs (AMD EPYC)."]}